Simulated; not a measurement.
{"formula": "Hg2SnS2Br2", "space_group": "P2_1/c", "property": "orbital make-up of the electronic states", "method": {"name": "r²SCAN+rVV10, with Löwdin's projections of the states", "program": "our DFT code", "known_error": "In our tests on 61 crystals, our DFT code and VASP agreed within 0.05 eV on a centre and 1 point on a share nine times in ten, but another choice of orbitals often changes a share by 10 to 60% of itself, and typically moves a centre by 0.1 eV, or by 0.3 for an early metal's d and 0.7 for a metal's p."}, "notes": ["Our DFT code projects the states on free atoms' orbitals, made orthogonal by Löwdin's method, and our own script averages over energy, so counts and shares are approximate.", "A shell's centre is the mean energy of the middle 80% of its filled states, over all its element's atoms, and its marks are the means around their 10% and 90% points. Its count includes its share of the bonds, so a formally empty shell has one too.", "Energies are from the valence-band top, and states are counted down to −17 eV. A shell may have gaps between its marks, so its centre is a mean and needn't be a level. Weight in a distant band can pull a mark far out, and the centre too.", "The shares of the highest filled and the lowest empty state are means over any states that are degenerate with them. Those within 0.3 eV can differ, since a flatter band nearby can outweigh that state.", "These states are calculated without spin–orbit coupling, which would split Br 4p, Hg 5d and Sn 5p.", "The remaining notes are on the crystal's structure and ground state.", "The gap in r²SCAN+rVV10 is typically 20 to 30% too narrow, by our tests."], "caution": "Some of these results are doubtful; see the notes after them.", "values": {"filled_shells": {"Hg 5d": {"electrons_per_atom": 9.9, "centre_eV": -6.67, "lower_mark_eV": -7.6, "upper_mark_eV": -5.7}, "Sn 5s": {"electrons_per_atom": 1.9, "centre_eV": -5.0, "lower_mark_eV": -8.0, "upper_mark_eV": -0.3}, "Sn 5p": {"electrons_per_atom": 1.5, "centre_eV": null, "lower_mark_eV": null, "upper_mark_eV": -1.6}, "S 3p": {"electrons_per_atom": 4.8, "centre_eV": -2.85, "lower_mark_eV": null, "upper_mark_eV": -0.9}, "Br 4p": {"electrons_per_atom": 5.5, "centre_eV": -2.24, "lower_mark_eV": -4.4, "upper_mark_eV": -1.1}}, "shares_within_0.3_eV_of_the_valence_band_top_percent": {"S 3p": 45, "Br 4p": 24, "Sn 5s": 23, "Sn 5p": 3, "Hg 5d": 2, "the rest": 4}, "shares_within_0.3_eV_of_the_conduction_band_bottom_percent": {"S 3p": 23, "Sn 5p": 21, "Br 4p": 5, "Hg 5d": 3, "Sn 5s": 1, "the rest": 47}, "shares_of_the_highest_filled_state_percent": {"S 3p": 48, "Sn 5s": 22, "Br 4p": 21, "Hg 5d": 3, "Sn 5p": 2, "the rest": 3}, "shares_of_the_lowest_empty_state_percent": {"S 3p": 23, "Sn 5p": 13, "Hg 5d": 4, "Br 4p": 3, "Sn 5s": 1, "the rest": 55}}, "structure": {"cell": {"a": 9.296, "b": 8.065, "c": 12.506, "beta": 123.79}, "sites": [["Hg", "4e", 0.0845, 0.1806, 0.1249], ["Hg", "4e", 0.2643, 0.0567, 0.8898], ["Sn", "4e", 0.3555, 0.5859, 0.0791], ["S", "4e", 0.2027, 0.5844, 0.5254], ["S", "4e", 0.3543, 0.1889, 0.7678], ["Br", "4e", 0.0535, 0.1084, 0.3795], ["Br", "4e", 0.3956, 0.6744, 0.8786]], "relaxed_in": "r²SCAN+rVV10", "starting_structure": "a calculated one from the Materials Project"}, "ground_state": {"method": "r²SCAN+rVV10", "program": "our DFT code", "energy_above_hull_meV_per_atom": 8, "magnetic_order": "none"}, "notes_on_the_results": {"notes": ["Part of Sn 5p lies far down, among the s bands, which pull its lower mark down to −13.9 eV, and can pull its centre too, which comes out at −4.28 eV, so neither is given as a value.", "Part of S 3p lies far down, among the s bands, which pull its lower mark down to −6.6 eV, so that isn't given as a value.", "The rest of the states lies in shells that aren't named, such as most elements' outer s, or in no orbital, as between the atoms. At the conduction-band bottom it is so large that the named shells are a poor description. Most metals' empty p shells aren't projected on, so their neighbours' counts and shares take in part of that weight.", "The remaining notes are on the crystal's structure and ground state.", "Learned potentials relaxed some other structures of this formula and put them higher, and DFT didn't calculate them, so one may still be lower."]}, "run_times": {"this_property": ["Our DFT code, r²SCAN+rVV10 single point with density of states (28 atoms, 3×3×3 k-mesh, 252-point k-mesh for the density of states): 98 s on 16 vCPUs (AMD EPYC)."]}}